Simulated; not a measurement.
{"formula": "SiSe2", "space_group": "P-4m2", "property": "electric field gradients and quadrupole couplings", "method": {"name": "r²SCAN+rVV10", "program": "dft", "known_error": "In our tests on 74 crystals, 83 quadrupole couplings of various elements lay typically 10% from the measured ones, and within 25% four times in five, though small ones can be far off."}, "notes": ["The gradients are for atoms at rest. Vzz is the tensor's principal value of largest size.", "The remaining notes are on the crystal's structure and ground state.", "The gap in r²SCAN+rVV10 is typically 20 to 30% too narrow, by our tests."], "values": {"sites": {"Si": {"Vzz_1e21_V_per_m2": 0.172, "asymmetry": 0.0}, "Se": {"Vzz_1e21_V_per_m2": -40.0, "asymmetry": 0.47, "Vzz_axis": "at right angles to c"}}}, "structure": {"cell": {"a": 3.557, "c": 5.87}, "sites": [["Si", "1a", 0, 0, 0], ["Se", "2g", 0, 0.5, 0.2483]], "relaxed_in": "r²SCAN+rVV10", "starting_structure": "a calculated one from the Alexandria database"}, "ground_state": {"method": "r²SCAN+rVV10", "program": "dft", "energy_above_hull_meV_per_atom": 62, "magnetic_order": "none"}, "notes_on_the_results": {"notes": ["By Löwdin's projections, Se's p orbital along the axis of Vzz holds 1.79 electrons, and the two across it 1.32 each on average. These counts move charge from anions to cations, so they compare only between sites with like neighbours, and to about 0.03 electron. In our tests such counts followed large changes of a gradient, but not always those of about 10%.", "The remaining notes are on the crystal's structure and ground state.", "The crystal's relaxation began in space group P1 with 3 atoms in the primitive cell, and ended within 0.03 Å of the higher symmetry of space group P-4m2.", "The crystal lies 62 meV per atom above another structure of this formula, one built by analogy with a form of SiS₂, in space group P2_1/c.", "Another structure of this formula, a measured one (COD 2107125) in space group Ibam, whose strongest bonds, judged by their lengths, form chains, lies 47 meV per atom below the crystal."]}, "run_times": {"this_property": ["r²SCAN+rVV10 single point with electric field gradients (3 atoms, 512 k-points): 11 s on 4 vCPUs (Intel Xeon).", "r²SCAN+rVV10 single point (3 atoms, 512 k-points): 12 s on 4 vCPUs (Intel Xeon).", "Together these used 92 vCPU-seconds."]}}